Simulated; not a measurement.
{"formula": "La3PdIn11", "space_group": "P4/mmm", "property": "relaxed structure and formation energy", "method": {"name": "r²SCAN", "program": "dft", "known_error": "On alloys and other crystals with few anions or none in our tests, it missed measured formation enthalpies by 0.05 eV per atom and volumes by 1.5% on average. Its competing phases and elements may have used any of our builds. Put on one zero, their energies agreed within 0.13 meV per atom in nine of ten, but about one magnetic run in fifty ended in another state."}, "notes": ["A learned potential took the relaxation's first steps, and DFT finished it. No distortion of lower symmetry was looked for, except any that an order of spins or orbitals brings, so the crystal may be unstable against one.", "The hull is built from a list of measured and predicted phases of these elements, in the same method. Most of those were relaxed by a learned potential and then loosely by DFT, which in a few left the potential's cell as it was.", "In our tests the cohesive energies of 22 transition metals missed by 0.4 eV per atom on average, and a compound carries its elements' errors in proportion.", "The states at the Fermi level are averaged over about 0.1 eV.", "A label such as La1 counts that element's sites, in the structure's order.", "The formation energy is relative to double hcp La, fcc Pd (ferromagnetic in r²SCAN, unlike the real metal; the moments lower that metal by about 10 meV per Pd atom) and tetragonal In.", "Our list of phases has no other structure of this formula, so none was compared."], "values": {"formation_energy_eV_per_atom": -0.581, "energy_above_hull_meV_per_atom": 1, "cohesive_energy_eV_per_atom": 3.4, "band_gap_eV": 0.0, "states_at_fermi_level_per_eV_per_atom": 0.44, "unenhanced_sommerfeld_coefficient_mJ_per_K2_per_mol_of_atoms": 1.04, "density_g_per_cm3": 7.62, "volume_Å3_per_atom": 25.94, "magnetic_order": "none", "dimensions_of_bonding": 3, "is_polar": false, "nearest_neighbours_Å": {"Pd–In": 2.81, "In–In": 2.99, "La–In": 3.32}, "neighbours": {"La1 and La2": "12 In at 3.32 to 3.37 Å", "Pd": "8 In at 2.81 Å [cube]", "In1 and In2": "8 In at 3.30 to 3.40 Å and 4 La at 3.37 Å [cuboctahedron]", "In3": "4 La (2 at 3.36 and 2 at 3.37 Å) and 8 In (2 at 3.36, 4 at 3.37 and 2 at 3.40 Å) [cuboctahedron]", "In4": "2 Pd at 2.81 Å, 7 In (1 at 2.99, 2 at 3.30 and 4 at 3.37 Å) and 2 La at 3.32 Å"}, "shortest_distances_of_other_pairs_Å": {"La–Pd": 3.81}, "lowest_mixture_of_other_formulas": [{"formula": "LaIn3", "space_group": "P6_3/mmc", "share_of_atoms": 0.533, "formation_energy_eV_per_atom": -0.598, "structure_is_by_analogy": true}, {"formula": "LaPdIn5", "space_group": "P4/mmm", "share_of_atoms": 0.467, "formation_energy_eV_per_atom": -0.565, "structure_is_from": "Alexandria"}], "energy_above_that_mixture_meV_per_atom": 1}, "structure": {"cell": {"a": 4.767, "c": 17.118}, "sites": [["La", "1a", 0, 0, 0], ["La", "2g", 0, 0, 0.2774], ["Pd", "1b", 0, 0, 0.5], ["In", "1c", 0.5, 0.5, 0], ["In", "2h", 0.5, 0.5, 0.2797], ["In", "4i", 0, 0.5, 0.1381], ["In", "4i", 0, 0.5, 0.4128]], "relaxed_in": "r²SCAN", "before_relaxation": {"source": "a guess, made by putting other elements into another crystal's structure, and relaxing or resizing it with learned potentials", "space_group": "P4/mmm", "cell": {"a": 4.748, "c": 17.037}, "sites": [["La", "1a", 0, 0, 0], ["La", "2g", 0, 0, 0.2775], ["Pd", "1b", 0, 0, 0.5], ["In", "1c", 0.5, 0.5, 0], ["In", "2h", 0.5, 0.5, 0.2801], ["In", "4i", 0, 0.5, 0.1385], ["In", "4i", 0, 0.5, 0.4116]]}}, "notes_on_the_results": {"notes": ["The relaxed crystal is itself among the listed phases, one built by analogy with a form of Ce₃PdIn₁₁.", "No lower state came from starting with parallel or opposed spins."]}, "run_times": {"relaxation_and_ground_state": ["The learned potential PET-MAD, first guess at the structure, which DFT may not use (15 atoms): 9 s on 4 vCPUs (Intel Xeon).", "r²SCAN single point, 8 runs (15 atoms): from 17 s (98 k-points, light settings) to 36 s (98 k-points, spin-polarised, light settings) on 4 vCPUs (AMD EPYC), summing to 3.3 min.", "r²SCAN single point, 5 runs (30 atoms, spin-polarised, light settings): from 18 s (49 k-points) to 23 s (64 k-points) on 16 vCPUs (AMD EPYC), summing to 1.7 min.", "r²SCAN relaxation, 2 runs (15 atoms): 16 s (128 k-points, 5 steps) and 18 s (256 k-points, 4 steps) on 16 vCPUs (AMD EPYC).", "r²SCAN single point with band energies (15 atoms, 128 k-points, bands at 85 k-points): 16 s on 16 vCPUs (AMD EPYC).", "Together these used 55 vCPU-minutes."]}}